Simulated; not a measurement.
{"formula": "CaSe", "space_group": "Fm-3m", "property": "an insulator's optical gap, which is its quasiparticle gap less the exciton's binding", "method": {"name": "G₀W₀ with the Bethe–Salpeter equation, starting from the crystal as relaxed in r²SCAN+rVV10", "program": "dft", "as_run": ["Optical gap by G₀W₀ and the Bethe–Salpeter equation, in the DFT code, from r²SCAN's states on its structure from r²SCAN+rVV10. Spin–orbit coupling, phonons and the ions' screening are left out."], "by_quantity": ["optical gap: G₀W₀ and the Bethe–Salpeter equation, for the lowest exciton, which may be dark or indirect; estimated for the indirect exciton, with the direct one at 4.77 eV"], "in_general": "The lowest singlet exciton's binding energy is taken off G₀W₀'s gap from r²SCAN, which copper can make 1 eV too low. Spin–orbit coupling, phonons and the ions' screening are left out. The result missed 45 measured optical gaps above 3 eV by 0.4 eV on average, against HSE06's 0.8. It was 0.3 eV too high in d⁰ and f⁰ oxides under 5 eV, probably partly because our basis is incomplete, and averaged 0.3 too low above 5 eV. The DFT code calculates the quasiparticle levels and solves the equation. Our own scripts extrapolate both in k-points and basis, subtract the binding from the gap, and use the Wannier–Mott formula for an exciton that is too wide.", "caveats": ["No parameter was fitted to measurement, but r²SCAN is G₀W₀'s usual start here because it came nearest to measured gaps in tests, which may have included this crystal."]}, "notes": ["Optical gap by G₀W₀ and the Bethe–Salpeter equation, in the DFT code, from r²SCAN's states on its structure from r²SCAN+rVV10. Spin–orbit coupling, phonons and the ions' screening are left out."], "structure": {"cell": {"a": 5.909}, "sites": [["Ca", "4a", 0, 0, 0], ["Se", "4b", 0.5, 0.5, 0.5]], "relaxed_in": "r²SCAN+rVV10", "starting_structure": "a measured one from the Crystallography Open Database"}, "values": {"optical_gap_by_G₀W₀_and_the_Bethe–Salpeter_equation_in_eV": "3.74 (estimated for the indirect exciton, with the direct one at 4.77 eV)", "energy_of_the_lowest_direct_exciton_by_G₀W₀_and_the_Bethe–Salpeter_equation_in_eV": 4.77, "excess_of_the_least_direct_gap_over_the_band_gap_by_G₀W₀_before_the_exciton_in_eV": 1.02, "binding_energy_of_the_exciton_that_the_optical_gap_counts_in_eV": 0.26, "band_gap_by_G₀W₀_before_the_exciton_in_eV": 4.0, "is_found_to_have_a_dark_or_weak_lowest_exciton_with_no_bright_line_within_0.4_eV_(counted_as_no_if_its_brightness_isn't_calculated)": false}, "notes_on_the_results": {"notes": ["Band gap by G₀W₀: 4.00 eV, indirect, from Γ to X. The least direct gap is 5.03 eV, at X.", "On r²SCAN's bands, all moved by one shift, the equation binds the lowest singlet exciton by 0.27 eV below the least direct gap, with an electronic permittivity of 4.53 in the random-phase approximation, after numerical corrections to the 0.29 and 0.28 eV that meshes of 1728 and 2744 k-points give. On G₀W₀'s own levels, by a run on a coarse mesh, that becomes 0.26 eV.", "The lowest singlet (3 states alike) is dark, with an oscillator strength under 0.0001 per nm³. It sets the optical gap all the same, since it can still absorb a little, by itself or with a phonon. The first bright line lies about 19 meV above it.", "Optical gap: 3.74 eV, with a numerical error of about 0.06 eV. That is an estimate of the indirect exciton's energy. Only the direct exciton is calculated, which lies at 4.77 eV, and the indirect one is taken to be bound as strongly. Light makes an indirect exciton only with a phonon, so absorption begins weakly."], "on_the_method": {"caveats": ["Optical gap: 3.74 eV, with a numerical error of about 0.06 eV. That is an estimate of the indirect exciton's energy."], "uncertainty_of_the_calculation": {"optical gap": "0.06 eV"}}}, "run_times": {"this_calculation": ["G₀W₀@r²SCAN quasiparticle energies with their ground state, 6 runs (2 atoms): from 2 s (2×2×2 k-mesh, 130 bands, 100 eV screening cutoff) to 3.7 min (2×2×2 k-mesh, 1,734 bands, 600 eV screening cutoff) on 4 vCPUs (Intel Xeon), summing to 5.7 min.", "r²SCAN single point, 2 runs (2 atoms): 1 s (6×6×6 k-mesh) and 1 s (9×9×9 k-mesh) on 4 vCPUs (Intel Xeon 6975P-C).", "r²SCAN single point with band energies, 5 runs (2 atoms): from 1 s (6×6×6 k-mesh, bands at 46 k-points) to 2 s (9×9×9 k-mesh, bands at 16 k-points) on 4 vCPUs, summing to 8 s.", "r²SCAN DFPT permittivity and Born charges with their ground state (2 atoms, 6×6×6 k-mesh, 6×6×6 k-mesh for the field's response in a reduced basis, 10×10×10 k-mesh for the sum of the electric susceptibility): 16 s on 4 vCPUs (Intel Xeon).", "BSE@r²SCAN singlet and triplet excitons with their ground state and RPA screening, 5 runs (2 atoms): from 3 s (128 k-points, 3 valence and 6 conduction bands, 41 empty bands in the screening, 50 eV screening cutoff) to 15 min (14×14×14 k-mesh, 3 valence and 6 conduction bands, 41 empty bands in the screening, 50 eV screening cutoff) on 16 vCPUs (AMD EPYC), summing to 17 min.", "BSE@G₀W₀@r²SCAN singlet exciton with its quasiparticle energies and ground state (2 atoms, 128 k-points, 3 valence and 6 conduction bands, 117 empty bands in the screening, 100 eV screening cutoff): 40 s on 16 vCPUs (Intel Xeon).", "Together these used 5.1 vCPU-hours."]}}